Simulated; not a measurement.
{"formula": "Ga2P3O9F3", "space_group": "P6_3/m", "property": "electronic permittivity and Born charges", "method": {"name": "HSE06 perturbation theory, with the ions held, on the structure from r²SCAN", "program": "dft", "known_error": "In our tests of HSE06 on 19 crystals without moments, the electronic permittivity was typically 2% from the measured one, and at worst 35% too low."}, "notes": ["The indices and the reflectance, at normal incidence, hold well below the gap and above the vibrations, and the polarisability is by Clausius and Mossotti's relation. A single permittivity is a mean over directions, and the single index and the reflectance follow from the mean electronic permittivity. The principal indices are listed lowest first, and the birefringence is their spread.", "Tensors have x along a and y in the plane of a and b, and a Born tensor is that of the atom at its site's listed position, with a row for each direction of the field. An element's sites are numbered in the structure's order.", "The structure's stability wasn't tested in HSE06.", "The remaining notes are on the crystal's structure and ground state.", "The gap in r²SCAN is typically 20 to 30% too narrow, by our tests."], "values": {"electronic_permittivity": 2.37, "refractive_index": 1.54, "principal_refractive_indices": [1.529, 1.529, 1.564], "birefringence": 0.035, "reflectance_below_the_gap": 0.045, "electronic_polarisability_Å3_per_formula_unit": 16.0, "electronic_permittivity_tensor": [[2.34, 0, 0], [0, 2.34, 0], [0, 0, 2.45]], "born_charges_e": [{"site": "Ga", "mean": 3.38, "tensor": [[3.22, -0.19, 0], [0.19, 3.22, 0], [0, 0, 3.72]]}, {"site": "P", "mean": 3.53, "tensor": [[2.78, 0.09, 0], [-0.37, 4.21, 0], [0, 0, 3.6]]}, {"site": "O1", "mean": -1.8, "tensor": [[-1.72, -1.09, 0], [-0.91, -2.1, 0], [0, 0, -1.6]]}, {"site": "O2", "mean": -1.58, "tensor": [[-1.77, -0.23, 0.81], [-0.25, -1.0, 0.18], [0.71, 0.13, -1.97]]}, {"site": "F", "mean": -0.82, "tensor": [[-1.04, 0.3, 0], [0.37, -0.89, 0], [0, 0, -0.53]]}]}, "structure": {"cell": {"a": 8.246, "c": 7.247}, "sites": [["Ga", "4f", "1/3", "2/3", 0.0495], ["P", "6h", 0.3742, 0.0435, 0.25], ["O", "6h", 0.1381, 0.5226, 0.25], ["O", "12i", 0.1533, 0.7039, 0.5744], ["F", "6h", 0.0253, 0.1893, 0.25]], "relaxed_in": "r²SCAN", "starting_structure": "a guess, made by putting other elements into another crystal's structure, and relaxing or resizing it with learned potentials"}, "ground_state": {"method": "r²SCAN", "program": "dft", "energy_above_hull_meV_per_atom": 0, "magnetic_order": "none"}, "run_times": {"this_property": ["HSE06 single point (34 atoms, 2×2×2 k-mesh): 29 s on 16 vCPUs (Intel Xeon).", "HSE06 DFPT permittivity and Born charges with their ground state (34 atoms, 2×2×2 k-mesh, further k-points of its own for the field's response): 40 s on 16 vCPUs (AMD EPYC).", "Together these used 18 vCPU-minutes."]}}